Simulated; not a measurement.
{"formula": "Mg2Ir2P", "space_group": "P4/mbm", "property": "Mössbauer parameters", "of": {"nucleus": "193Ir"}, "method": {"name": "r²SCAN", "program": "dft", "known_error": "These runs use's own PAW data, which differ from the ground state's."}, "notes": ["Spin–orbit coupling is left out, which can move the gradients at and beside Ir. In our tests it moved some heavy elements' by next to nothing, and Bi's in Bi₂Se₃ by over half."], "values": {"sites": {"Ir": {"isomer_shift_mm_per_s": -0.3, "quadrupole_splitting_mm_per_s": -2.18, "Vzz_1e21_V_per_m2": -13.5, "asymmetry": 0.55, "Vzz_axis": "along c"}}}, "structure": {"cell": {"a": 6.062, "c": 4.356}, "sites": [["Mg", "4g", 0.1623, 0.6623, 0], ["Ir", "4h", 0.3446, 0.8446, 0.5], ["P", "2b", 0, 0, 0.5]], "relaxed_in": "r²SCAN", "starting_structure": "a calculated one from the Alexandria database"}, "ground_state": {"method": "r²SCAN", "program": "dft", "energy_above_hull_meV_per_atom": 116, "magnetic_order": "none"}, "notes_on_the_results": {"notes": ["The parameters are for atoms at rest. Velocities are for the γ ray of 73 keV. The splitting has the sign of eQVzz, for the ground level's tabulated quadrupole moment Q of +751 mb (Stone, IAEA, INDC(NDS)-0833, 2021).", "By Löwdin's projections in the DFT code, Ir's d orbitals hold 8.39 electrons, and dxy + dx²−y² − (dxz + dyz)/2 − dz² is −0.42, with z along the axis of Vzz. These counts move charge from anions to cations, so they compare only between sites with like neighbours, and to about 0.03 electron. A positive imbalance makes Vzz more positive, but uneven p orbitals, which aren't counted, often outweigh it.", "The isomer shift is against Ir metal, from the density at the nucleus by a straight line that is fitted to the measured shifts of 7 sites. So few sites make the known error itself unsure, and five of them are complex ions, which we calculated in salts of our own choice."]}, "run_times": {"this_property": ["r²SCAN single point with electric field gradients (10 atoms, 2,400 k-points): 2.2 min on 4 vCPUs (Intel Xeon).", "r²SCAN single point with electric field gradients on a coarser k-mesh as a check (10 atoms, 1,152 k-points): 65 s on 4 vCPUs (Intel Xeon).", "r²SCAN single point (10 atoms, 512 k-points): 24 s on 4 vCPUs (Intel Xeon).", "Together these used 15 vCPU-minutes."]}}